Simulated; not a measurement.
{"guest": "W", "face": "Pt(111)", "about": "W in place of Pt, from the face inwards. That bears on whether it gathers at the face of a growing film of Pt, or is buried in it.", "method": "Plane-wave PAW DFT in VASP 6.6.1, with its usual datasets at 450 eV. rev-vdW-DF2 made the structures, from the proposals of the learned potential PET-MAD. RPBE, BEEF-vdW and r²SCAN+rVV10 are single points on those, with all lengths scaled to each one's own lattice. The face is an ideal one, in a small cell with no other defect, and energies are electronic unless they say otherwise. The slab is Pt42, 11.4 Å thick with its lowest 14 atoms held, in a cell of 0.47 nm² by 24.9 Å. Its k-mesh is 3×3 for structures and 5×5 for energies, which are extrapolated from a Gaussian smearing of 0.2 eV, and have a dipole correction. The slab's runs have no spin, and each state was tested for a magnet from one start in rev-vdW-DF2. Against rev-vdW-DF2's, lengths are +1.0% in RPBE, +1.1% in BEEF-vdW, -0.4% in r²SCAN+rVV10. The guest is counted from solid W, and the atom that it replaces from solid Pt.", "search": "One Pt atom was replaced in each of 3 of its planes. At each site, PET-MAD relaxed 32 starts up to 1.5 Å off the site, and DFT the lowest one or two that stayed within 2.4 Å of it and left the other atoms on theirs. Any structure in which whole planes of the film had slid was set aside, even if lower, since these values are for the unfaulted film. The guest may be lower between the atoms, on top of the face, or where a neighbour has filled the site, none of which is sought here, and nor is any barrier.", "known_errors": ["Our check against measurements, mostly quoted ones, had only lone atoms in pure metals, with no halogen and only two on a lattice site. It added the interstitials' zero-point energies. For the deepest H's energy against the enthalpy of solution in the bulk, in 14 cases (H), rev-vdW-DF2 was off by a mean 0.11 eV (24% of their mean size), and by 21% in the changes between them, which met our mark. The first figure is 42% in RPBE, 52% in BEEF-vdW and 23% in r²SCAN+rVV10. For the face's state against the deepest, beside the enthalpy of segregation, in 15 cases (C, S, Si and H), rev-vdW-DF2 was off by a mean 0.29 eV (23% of their mean size), and by 56% in the changes between them, which missed our mark. The first figure is 25% in RPBE, 25% in BEEF-vdW and 30% in r²SCAN+rVV10. Those on a lattice site were off by 0.70 eV (50%) and 0.75 eV (79%), against measurements that we had marked beforehand as weak.", "In random samples, the differences between a case's states and tops moved by a mean 0.01 eV (1% of their mean size) and at most 0.10 eV, in 174 cases, with two more k-points each way in rev-vdW-DF2. Lone atoms' formation energies then moved by a mean 0.01 eV (1% of their mean size) and at most 0.14 eV, in 171 cases. The Bader charges' grid wasn't tested.", "Our DFT code, a second code with its own datasets, differed on the energies between states and tops by a mean 0.02 eV (1% of their mean size) and at most 0.14 eV, in 122 cases, and in r²SCAN+rVV10 by a mean 0.02 eV (1% of their mean size) and at most 0.15 eV, in 122 cases. It didn't repeat the formation energies.", "On lattice sites, a larger slab moved those differences in rev-vdW-DF2 by a mean 0.11 eV (13% of their mean size) and at most 0.53 eV, in 18 cases, and the formation energies by a mean 0.09 eV (5% of their mean size) and at most 0.59 eV, in 20 cases.", "Between the atoms, a larger slab moved those differences in rev-vdW-DF2 by a mean 0.08 eV (4% of their mean size) and at most 0.37 eV, in 9 cases, and the formation energies by a mean 0.05 eV (4% of their mean size) and at most 0.20 eV, in 9 cases.", "With three times the starts, on the same potential, 1 of 119 states and 1 of 15 tops were new or over 0.05 eV lower."], "sites": [{"site_under_the_outermost_atoms_Å": 0.0, "the_guest_lies": "in the site", "formation_energy_eV": {"rev-vdW-DF2": -0.84, "RPBE": -0.73, "BEEF-vdW": -0.64, "r²SCAN+rVV10": -0.82, "range": "0.20 eV, 26% of their mean size", "signs": "agree"}, "energy_over_that_at_4.6_Å_eV": {"rev-vdW-DF2": 1.08, "RPBE": 1.13, "BEEF-vdW": 1.12, "r²SCAN+rVV10": 1.14, "range": "0.06 eV, 5% of their mean size", "signs": "agree"}, "in_rev-vdW-DF2": {"move_off_the_site_Å": 0.19, "height_over_the_clean_face's_outermost_atoms_Å": -0.19, "nearest_neighbours_Å": {"Pt": [2.61, 2.61, 2.61, 2.75, 2.75, 2.75, 2.75, 2.75, 2.76]}, "bader_charge_e": 1.27, "largest_move_of_a_film_atom_Å": 0.09, "it_and_its_neighbours_Å": "W 0.00 0.00 -0.19; Pt -1.58 0.31 -2.26; Pt 0.52 -1.52 -2.25; Pt 1.06 1.21 -2.26; Pt 2.61 0.85 0.03; Pt -2.04 1.83 0.03; Pt -0.57 -2.68 0.03; Pt 0.56 2.69 0.03; Pt 2.05 -1.83 0.03; Pt -2.61 -0.86 0.03"}}, {"site_under_the_outermost_atoms_Å": 2.3, "the_guest_lies": "in the site", "formation_energy_eV": {"rev-vdW-DF2": -2.09, "RPBE": -2.01, "BEEF-vdW": -1.91, "r²SCAN+rVV10": -2.13, "range": "0.22 eV, 11% of their mean size", "signs": "agree"}, "energy_over_that_at_4.6_Å_eV": {"rev-vdW-DF2": -0.17, "RPBE": -0.16, "BEEF-vdW": -0.15, "r²SCAN+rVV10": -0.18, "range": "0.03 eV, 18% of their mean size", "signs": "agree"}, "in_rev-vdW-DF2": {"move_off_the_site_Å": 0.08, "height_over_the_clean_face's_outermost_atoms_Å": -2.22, "nearest_neighbours_Å": {"Pt": [2.71, 2.71, 2.71, 2.75, 2.75, 2.75, 2.77, 2.77, 2.77, 2.79, 2.79, 2.79]}, "bader_charge_e": 1.4, "largest_move_of_a_film_atom_Å": 0.07, "it_and_its_neighbours_Å": "W 0.00 0.00 -2.22; Pt -1.04 -1.20 -0.02; Pt 1.56 -0.30 -0.02; Pt -0.52 1.50 -0.02; Pt 2.06 -1.82 -2.32; Pt 0.54 2.70 -2.32; Pt -2.61 -0.88 -2.32; Pt -2.07 1.84 -2.31; Pt -0.56 -2.71 -2.31; Pt 2.63 0.87 -2.31; Pt -1.55 0.31 -4.53; Pt 1.04 1.19 -4.53; Pt 0.51 -1.50 -4.53"}}, {"site_under_the_outermost_atoms_Å": 4.6, "the_guest_lies": "in the site", "formation_energy_eV": {"rev-vdW-DF2": -1.92, "RPBE": -1.86, "BEEF-vdW": -1.76, "r²SCAN+rVV10": -1.95, "range": "0.19 eV, 10% of their mean size", "signs": "agree"}, "in_rev-vdW-DF2": {"move_off_the_site_Å": 0.02, "height_over_the_clean_face's_outermost_atoms_Å": -4.56, "nearest_neighbours_Å": {"Pt": [2.72, 2.72, 2.72, 2.76, 2.76, 2.76, 2.76, 2.76, 2.76, 2.76, 2.76, 2.76]}, "bader_charge_e": 1.37, "largest_move_of_a_film_atom_Å": 0.06, "it_and_its_neighbours_Å": "W 0.00 0.00 -4.56; Pt -0.51 1.51 -2.36; Pt -1.05 -1.20 -2.36; Pt 1.57 -0.31 -2.36; Pt 0.51 -1.50 -6.82; Pt 1.04 1.19 -6.82; Pt -1.55 0.30 -6.82; Pt -2.07 1.82 -4.59; Pt 2.61 0.89 -4.58; Pt -0.54 -2.71 -4.58; Pt -2.61 -0.89 -4.59; Pt 2.08 -1.82 -4.59; Pt 0.54 2.71 -4.59"}}], "doubts": ["Some of these results are doubtful; see the notes after them."], "notes_on_the_results": {"doubts": ["The state at 4.6 Å may be a magnet, as its test with spin gave no usable energy."]}, "run_times": ["rev-vdW-DF2 single points on a crystal at several volumes in VASP, 2 runs (1 atoms): 353 to 403 s each on 16 vCPUs (AMD EPYC, Intel Xeon).", "RPBE single points on a crystal at several volumes in VASP, 2 runs (1 atoms): 21 s each on 16 vCPUs (AMD EPYC).", "BEEF-vdW single points on a crystal at several volumes in VASP, 2 runs (1 atoms): 228 to 467 s each on 16 vCPUs (AMD EPYC, Intel Xeon).", "r²SCAN+rVV10 single points on a crystal at several volumes in VASP, 2 runs (1 atoms): 94 to 132 s each on 16 vCPUs (AMD EPYC).", "a search with the learned potential PET-MAD, 4 runs (42 atoms): 28 to 66 s each on 16 vCPUs (AMD EPYC, Intel Xeon).", "rev-vdW-DF2 relaxation of a slab in VASP, with the learned potential PET-MAD choosing the steps, 5 runs (42 atoms): 312 to 576 s each on 16 vCPUs (AMD EPYC, Intel Xeon).", "rev-vdW-DF2 single point on a slab in VASP, with Bader's charges by critic2, 4 runs (42 atoms): 342 to 503 s each on 16 vCPUs (AMD EPYC, Intel Xeon).", "RPBE, BEEF-vdW and r²SCAN+rVV10 single points on a slab in VASP, 4 runs (42 atoms): 2,235 to 3,088 s each on 16 vCPUs (AMD EPYC, Intel Xeon).", "rev-vdW-DF2 test for spin in VASP, 4 runs (42 atoms): 726 to 4,587 s each on 16 vCPUs (AMD EPYC, Intel Xeon)."]}